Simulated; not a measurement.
{"formula": "KSbSe2", "space_group": "P-1", "property": "the gap in a hybrid made for molecules, with unscreened exchange at long range", "method": {"name": "a long-range corrected hybrid, starting from the crystal as relaxed in r²SCAN+rVV10", "program": "dft", "settings": {"hybrid": "LC-wPBE"}, "run_in": "LC-ωPBE", "as_run": ["The DFT code calculated the crystal as relaxed in r²SCAN+rVV10, with no atom moved, in LC-ωPBE, which has no exact exchange at short range and 100% at long range, on PBE."], "in_general": "CAM-B3LYP (Yanai et al., 2004) and LC-ωPBE (Vydrov and Scuseria, 2006) lack a crystal's screening. Spin–orbit coupling and zero-point motion are left out. Allowing for those, in our tests CAM-B3LYP's gaps were 1 to 3 eV too wide in semiconductors and main-group oxides, and LC-ωPBE's 4 to 5, reaching 5 and 7 with partly filled d shells. CAM-B3LYP was within about 1 eV in alkali halides and alkaline-earth fluorides. The DFT code gives the levels and the moments. Our own scripts find the band edges, taking levels between the k-mesh's points from a like hybrid of shorter range."}, "notes": ["The DFT code calculated the crystal as relaxed in r²SCAN+rVV10, with no atom moved, in LC-ωPBE, which has no exact exchange at short range and 100% at long range, on PBE."], "values": {"band_gap_by_LC-ωPBE_in_eV": 6.39}, "structure": {"cell": {"a": 6.435, "b": 6.435, "c": 12.427, "alpha": 99.34, "beta": 99.13, "gamma": 103.32}, "sites": [["K", "2i", 0.063, 0.3236, 0.1538], ["K", "2i", 0.4125, 0.7244, 0.5868], ["Sb", "2i", 0.0772, 0.1989, 0.65], ["Sb", "2i", 0.4897, 0.7742, 0.087], ["Se", "2i", 0.0681, 0.216, 0.4066], ["Se", "2i", 0.1009, 0.2142, 0.8796], ["Se", "2i", 0.4757, 0.8155, 0.8628], ["Se", "2i", 0.493, 0.2524, 0.6753]], "relaxed_in": "r²SCAN+rVV10", "starting_structure": "a measured one from the Crystallography Open Database"}, "notes_on_the_results": {"notes": ["Band gap (LC-ωPBE): 6.39 eV, indirect, from a point near k = (−0.48, 0.46, 0.1) to a point near k = (−0.49, 0.15, 0.32). The least direct gap is 6.43 eV, at a point near k = (−0.48, 0.46, 0.1). r²SCAN+rVV10's own gap is 1.64 eV, from the zone-boundary point k = (0, 0.5, 0) to a point near k = (−0.49, 0.15, 0.32), and its least direct gap is 1.72 eV. Here k is in the reciprocal axes of the conventional cell."]}, "run_times": {"this_calculation": ["LC-ωPBE single point (16 atoms, 24 k-points): 2.1 min on 32 vCPUs (AMD EPYC).", "The DFT code, double-range-separated hybrid single point with band energies (16 atoms, 24 k-points, bands at 9 k-points): 5.6 min on 32 vCPUs (Intel Xeon).", "Together these used 4.1 vCPU-hours."]}}